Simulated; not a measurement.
{"formula": "CuGa5", "space_group": "P2_1/m", "property": "optical response and colour of a metal", "method": {"name": "r²SCAN", "program": "dft", "known_error": "In our tests on 21 metals, its reflectance near 633 nm missed the measured one by 4 percentage points in the median, but by 19 to 28 in copper, TiN and AuAl₂, and in an earlier test by 38 in VN."}, "notes": ["The spectrum is that of independent particles, without local fields or spin–orbit coupling. The free electrons' damping isn't calculated, but taken as 0.1 eV. The transitions between bands are smeared by 0.1 eV, and their lifetimes, which would smooth peaks and dips, are left out.", "A reflectance is a flat surface's at normal incidence, and the colour is that of its mirror reflection in daylight. They and ε are means over polarisations. The film is free-standing and has that mean ε, and the sunlight is AM1.5G. The sphere is far smaller than the wavelength, and a value for a range is a mean over photon energy. The dip is the lowest clear local minimum from 390 to 750 nm, and its place is only rough.", "The lowest plasmon is taken as the first energy at which ε₁ rises through zero with an ε₂ under 2, or under 5 if that zero is sharp. The strongest peak of energy loss can lie far higher. Over 8 eV ε₁ often grazes zero, so the plasmon can be many eV wide, and another zero could have counted. Its energy hasn't been tested against measurement."], "values": {"unscreened_plasma_energy_of_free_electrons_eV": 6.46, "least_unscreened_plasma_energy_over_polarisations_eV": 5.41, "polarisation_of_plasmon_and_onset": "in the direction in which the crystal conducts best", "lowest_plasmon_eV": 14.04, "interband_onset_eV": null, "reflectance_percent": {"450 nm": 76, "550 nm": 73, "633 nm": 70, "650 nm": 70}, "permittivity_at_633_nm": {"ε1": -13, "ε2": 34}, "dip_in_reflectance": {"wavelength_nm": 620, "reflectance_percent": 70}, "interband_ε2": {"0.5 eV": 140, "0.75 eV": 98, "1 eV": 54, "1.25 eV": 44, "1.5 eV": 44, "2 eV": 34, "3 eV": 17, "5 eV": 4.4}, "plasmonic_quality_−ε1/ε2_at_633_nm": 0.38, "colour_CIELAB": {"L*": 88, "a*": -1, "b*": -2, "C*": 3}, "sunlight_absorbed_by_an_opaque_piece_percent": 24, "daylight_through_a_10_nm_film_percent": 10, "width_of_hyperbolic_range_eV": 0.0, "absorption_of_a_small_sphere_in_water_um2_per_um3": {"400 to 700 nm": 7.2, "700 to 1350 nm": 2.6}, "mean_interband_ε2_from_800_to_2500_nm": 71}, "structure": {"cell": {"a": 3.967, "b": 12.48, "c": 4.654, "beta": 115.19}, "sites": [["Cu", "2e", 0.1413, 0.25, 0.287], ["Ga", "2e", 0.8517, 0.25, 0.7039], ["Ga", "4f", 0.2819, 0.0713, 0.5661], ["Ga", "4f", 0.428, 0.625, 0.8524]], "relaxed_in": "r²SCAN", "starting_structure": "a calculated one from the Alexandria database"}, "ground_state": {"method": "r²SCAN", "program": "dft", "energy_above_hull_meV_per_atom": 71, "magnetic_order": "none"}, "notes_on_the_results": {"notes": ["The free electrons' plasma energy is 6.46 eV (7.3 along b, 6.6 along a and 5.4 perpendicular to the ab plane). The plasmon is given for light polarised in the direction in which the crystal conducts best. With the transitions between bands, the lowest plasmon lies at 14.04 eV, where that polarisation's ε₁ rises through zero and ε₂, with the free electrons' part, is 0.23.", "For light polarised in the direction in which the crystal conducts best, the ε₂ of the transitions between bands is already over 1 at 0.3 eV, the lowest energy that is looked at, so no onset is given. A clear window, in which it stays under 1 just above the plasmon, is looked for only where the plasmon lies under 5 eV.", "At 633 nm, by axis, ε is −25 + 29i along b, −9.6 + 43i perpendicular to the ab plane and −5.1 + 31i along a. Depending on the polarisation, the reflectance runs from 63 to 77%, a contrast of 13 points by the unrounded values.", "The absorption of a small sphere of it in water has no strong, clear peak between 0.5 and 5 eV, but rises to 64 μm² per μm³ by 5 eV. The sphere's plasmon needs ε₁ near −3.5 and a small ε₂.", "The remaining notes are on the crystal's structure and ground state.", "The crystal's structure is within 0.1 Å of space group Cmcm."]}, "run_times": {"this_property": ["r²SCAN single point with independent-particle optics (12 atoms, 288 k-points, 148 bands, k·p interpolation between the k-points): 92 s on 16 vCPUs (Intel Xeon)."]}}